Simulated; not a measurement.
{"formula": "ScW2Mo8", "space_group": "C2/m", "property": "Bader charges", "method": {"name": "r²SCAN, with Bader's analysis of the density", "program": "our DFT code", "known_error": "In our tests on over 100 crystals, our DFT code's and VASP's mean charges of an element differed by 0.01 e in the median, and by about 0.3 e at most, in perchlorates, where our DFT code's match a calculation with all the electrons."}, "notes": ["Sites are numbered by element in the order of the structure's list, and are given only where an element's atoms differ by 0.05 e or more.", "A Bader charge is not an oxidation state: in a salt it's usually smaller, and in an alloy it also counts how the atoms share the space.", "Our own script averages the atoms' charges, and gives any maximum of the density on a bond between two like atoms of a non-metal or metalloid to those atoms.", "Electrons between the atoms, as in an electride, count as an atom's unless the density has a maximum there.", "The values leave out spin–orbit coupling."], "structure": {"cell": {"a": 16.231, "b": 3.169, "c": 7.097, "beta": 105.21}, "sites": [["Sc", "2a", 0, 0, 0], ["W", "4i", 0.2712, 0, 0.3611], ["Mo", "4i", 0.0909, 0, 0.4547], ["Mo", "4i", 0.1809, 0, 0.9106], ["Mo", "4i", 0.3585, 0, 0.8106], ["Mo", "4i", 0.451, 0, 0.2818]], "relaxed_in": "r²SCAN", "starting_structure": "a calculated one from the Alexandria database"}, "values": {"mean_charges_e": {"Sc": 1.34, "W": -0.09, "Mo": -0.15}, "charges_of_unlike_sites_e": {"Mo1": -0.02, "Mo2": -0.05, "Mo3": -0.25, "Mo4": -0.27}, "mean_basin_volumes_Å3": {"Sc": 10.1, "W": 16.6, "Mo": 16.6}}, "ground_state": {"method": "r²SCAN", "program": "our DFT code", "energy_above_hull_meV_per_atom": 18, "magnetic_order": "none"}, "run_times": {"this_property": ["Our DFT code, r²SCAN single point with Bader charges (11 atoms, 560 k-points): 21 s on 16 vCPUs (AMD EPYC)."]}}